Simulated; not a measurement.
{"formula": "Sr2YCu2FeO7", "space_group": "Ima2", "property": "magnetic ordering temperature, exchange couplings and magnons", "method": {"name": "r²SCAN linear response, with a classical Monte Carlo", "program": "The DFT code and UppASD 6.0.2"}, "notes": ["The spins are turned slightly, with all the electrons free to relax, and the energy is mapped on E = −Σ J e·e over pairs of unit vectors, so a positive J favours parallel spins.", "The magnons are from linear spin-wave theory without anisotropy.", "The response leaves out the U with which the crystal was relaxed.", "The Curie–Weiss temperature is much rougher than an ordering temperature, and can have the wrong sign where couplings compete.", "A coupling's neighbours are the number of such pairs that an atom of its first site has, on average.", "An element's sites are numbered as they come in the structure.", "The remaining notes are on the crystal's structure and ground state.", "In our tests on ten oxides and oxychlorides of divalent Cu, the gap in r²SCAN with a U missed measured ones by 0.4 eV on average, and was from 1.0 too narrow to 0.4 too wide.", "r²SCAN+U can choose the wrong magnetic order, or give one to a crystal that really has none.", "Where Cu is beyond divalent, the gap and the moments can be false: r²SCAN with a U gave both to LaCuO₃, whose films are paramagnetic metals (Wang et al., arXiv:2504.07369, 2025)."], "caution": "Some of these results are doubtful; see the notes after them.", "structure": {"cell": {"a": 22.949, "b": 5.467, "c": 5.391}, "sites": [["Sr", "8c", 0.1498, 0.0138, 0], ["Y", "4a", 0, 0, 0.0033], ["Cu", "8c", 0.0726, 0.5003, 0.0039], ["Fe", "4b", 0.25, 0.5671, 0.956], ["O", "4b", 0.25, 0.6151, 0.6044], ["O", "8c", 0.0613, 0.2454, 0.2497], ["O", "8c", 0.0644, 0.7461, 0.258], ["O", "8c", 0.1744, 0.0407, 0.5223]], "relaxed_in": "r²SCAN+U (U = 3 eV on Cu and 2.5 eV on Fe)", "starting_structure": "a calculated one from the Materials Project"}, "values": {"neel_temperature_K": 263, "mean_field_temperature_K": 621, "curie_weiss_temperature_K": -599, "model_keeps_the_order": true, "magnon_bandwidth_meV": 428, "fastest_magnon_speed_km_per_s": 42, "slowest_magnon_speed_km_per_s": 15, "mean_spins_with_what_they_induce_μB": {"Cu": 0.66, "Fe": 4.8}, "chief_couplings": [{"pair": "Cu–Cu", "distance_Å": 3.33, "neighbours": 1, "spins": "opposed", "J_meV": -2.7}, {"pair": "Cu–Cu", "distance_Å": 3.84, "neighbours": 4, "spins": "opposed", "J_meV": -20.7}, {"pair": "Cu–Cu", "distance_Å": 5.39, "neighbours": 2, "spins": "parallel", "J_meV": 4.6}, {"pair": "Cu–Cu", "distance_Å": 5.47, "neighbours": 2, "spins": "parallel", "J_meV": 5.5}, {"pair": "Cu–Cu", "distance_Å": 7.68, "neighbours": 4, "spins": "parallel", "J_meV": -4.3}, {"pair": "Fe–Fe", "distance_Å": 3.36, "neighbours": 2, "spins": "opposed", "J_meV": -79.8}, {"pair": "Cu–Fe", "distance_Å": 4.1, "neighbours": 1, "spins": "parallel", "J_meV": 3.5}]}, "ground_state": {"method": "r²SCAN+U", "program": "dft", "energy_above_hull_meV_per_atom": 7, "magnetic_order": "antiferromagnetic"}, "notes_on_the_results": {"notes": ["In this calculation it is an insulator. The moment on O4 (0.23 μB) counts as induced, and not as a spin. Induced moments are by Hirshfeld's partitioning.", "All of one atom's couplings add up to: Cu +107, Fe +167 meV. In such a sum each counts as positive where it favours this order. The model fades them out between 7 and 14 Å, and each sum is of the faded ones, though the chief couplings are given whole. In the model, parallel spins lie 117 meV per spin above this order, with the structure held.", "In the model this order is stable against every small turn, so no spiral, canting or other order lies lower.", "In one direction its order has next to no stiffness, since its layers or chains are hardly coupled or since couplings cancel, and a lone layer or chain of such spins never quite orders. So the Monte Carlo's figure is only an estimate: the temperature at which the order spreads across the finite sample that was simulated, or across one of its layers. Whether and where the real crystal orders would depend on its anisotropy and on quantum fluctuations, which are left out.", "The response is on a k-mesh of 72 points, with a smearing of 0.05 eV.", "With the same couplings, quantum spins that all had one S would have mean-field and Curie–Weiss temperatures (S + 1)/S times as large as these classical ones. But the model's moments differ in size, and if the real spins do too, no such factor holds.", "For Cr, Mn, Fe and Ni, r²SCAN's couplings are usually too strong (judging by Alaei et al., arXiv:2504.15764). Classical spins order too low, which partly hides that in the temperature.", "On Cu, r²SCAN's magnons are probably too high, as Sr₂CuO₂Cl₂'s are by nearly half.", "The remaining notes are on the crystal's structure and ground state.", "Learned potentials relaxed some other structures of this formula and put them higher, and DFT didn't calculate them, so one may still be lower.", "In rougher runs, whose k-points may differ, another magnetic order lies only 2.8 meV per Cu or Fe atom above the one that is given, and has a gap in r²SCAN+U that is about 0.3 eV narrower."]}, "run_times": {"this_property": ["r²SCAN single point (26 atoms, 48 k-points, spin-polarised, light settings): 35 s on 16 vCPUs (AMD EPYC).", "r²SCAN single point with exchange couplings (26 atoms, 72 k-points, spin-polarised): 5.2 min on 16 vCPUs (Intel Xeon).", "UppASD, classical Heisenberg Monte Carlo temperature scan with the model's ground state and spin waves (6 spins and 596 couplings per cell, supercells of some thousands of spins): 6.5 min on 2 vCPUs (AMD EPYC).", "Together these used 1.8 vCPU-hours."]}}